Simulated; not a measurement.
{"material": "amorphous Fe₃₉B₃₃Co₂₈", "nominal_atomic_percent": {"B": 33.0, "Co": 28.0, "Fe": 39.0}, "how_its_cells_were_made": "The learned potential PET-OMat-S 1.0 cooled 4 melts of about 100 atoms (starting temperature 2600 to 2700 K) at 70 to 76 K/ps, with its pressure corrected to DFT's, to 45% of their starting temperature, and then to 300 K in a few ps. VASP, in r²SCAN at one k-point, with collinear spin from a ferromagnetic start, then relaxed each glass's atoms and volume at 0 K. So fast a quench leaves more disorder than a real glass has, and the composition may really crystallise or unmix.", "cell": "Number 3 of 4. One cell's values scatter about the glass's.", "atoms_in_the_cell": {"B": 32, "Co": 28, "Fe": 38}, "structure": {"method": "A learned potential's quench, relaxed in r²SCAN by VASP.", "cubic_cell_side_angstrom": 9.72, "positions_angstrom": {"B": [[9.22, 3.15, 3.97], [6.57, 7.66, 3.65], [1.61, 7.85, 7.07], [3.68, 5.77, 5.55], [3.66, 0.18, 5.4], [2.98, 7.58, 3.25], [0.48, 6.28, 2.51], [7.34, 6.37, 0.78], [6.88, 1.44, 5.65], [1.84, 3.49, 6.55], [1.45, 5.69, 9.34], [2.58, 9.36, 9.31], [9.25, 9.33, 2.6], [8.54, 1.38, 8.57], [2.05, 1.05, 8.3], [7.68, 6.87, 4.71], [9.63, 8.46, 6.82], [6.27, 6.34, 7.39], [3.59, 1.85, 4.48], [3.03, 4.53, 2.66], [4.8, 2.56, 7.79], [6.41, 3.89, 1.74], [5.18, 4.72, 4.93], [9.68, 3.45, 1.03], [6.43, 9.53, 0.92], [3.47, 2.46, 0.76], [9.16, 5.43, 7.0], [6.52, 4.77, 0.23], [0.6, 0.34, 3.88], [4.72, 8.61, 5.99], [3.99, 6.94, 0.57], [1.21, 0.05, 2.22]], "Co": [[0.13, 4.05, 5.71], [9.68, 1.76, 2.43], [7.71, 8.07, 9.36], [2.72, 2.43, 2.64], [6.77, 1.89, 1.9], [2.71, 0.15, 3.64], [3.78, 4.26, 6.88], [6.01, 8.39, 7.6], [2.56, 3.02, 8.5], [2.44, 7.44, 9.02], [8.27, 3.85, 2.32], [5.33, 0.78, 6.82], [0.29, 4.24, 8.39], [4.0, 1.17, 8.96], [1.27, 9.55, 5.78], [8.79, 1.44, 4.97], [5.71, 6.47, 9.28], [2.03, 1.08, 0.78], [4.17, 6.01, 3.57], [3.01, 8.59, 1.53], [0.38, 2.1, 9.44], [7.85, 5.52, 8.54], [2.33, 6.2, 1.65], [3.21, 9.16, 7.36], [1.85, 5.86, 4.16], [6.55, 0.89, 8.99], [2.97, 7.69, 5.32], [0.12, 6.88, 8.3]], "Fe": [[1.89, 5.62, 7.02], [5.27, 2.85, 5.73], [6.54, 5.51, 3.26], [6.67, 9.04, 5.28], [7.94, 7.33, 6.78], [5.62, 6.79, 5.45], [7.18, 9.52, 2.85], [0.94, 4.16, 2.85], [5.78, 7.65, 1.72], [7.33, 5.07, 5.89], [1.05, 8.0, 3.4], [0.54, 9.41, 8.49], [7.86, 3.12, 9.7], [0.54, 8.04, 0.89], [8.32, 7.31, 2.39], [3.48, 5.19, 9.12], [5.32, 2.99, 0.14], [3.04, 3.89, 4.71], [4.13, 6.86, 7.4], [0.46, 1.89, 7.09], [3.08, 1.82, 6.54], [7.77, 2.82, 7.1], [1.36, 2.17, 4.66], [9.38, 5.56, 0.8], [7.16, 3.2, 4.35], [4.73, 8.58, 3.71], [8.85, 8.67, 4.64], [8.95, 5.43, 3.93], [5.85, 4.34, 7.94], [4.87, 3.32, 3.06], [5.51, 1.09, 4.06], [0.31, 6.8, 5.63], [8.05, 0.17, 7.05], [8.56, 0.31, 0.72], [4.75, 5.15, 1.41], [4.61, 0.78, 1.69], [4.74, 8.75, 9.49], [1.93, 3.92, 0.76]]}}, "density": {"method": "The volume that VASP's r²SCAN gave after the learned potential's quench.", "known_error": "Against 31 measured amorphous metals it was 3% high on average, and its root-mean-square error in a change was 9%.", "g_per_cm3": 7.45}}